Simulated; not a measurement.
{"formula": "CoNiZnAl", "space_group": "F-43m", "property": "plasma frequency and Fermi velocity", "method": {"name": "r²SCAN", "program": "The DFT code and BoltzTraP2 26.3.1", "known_error": "In our tests on 28 metals, its plasma frequencies missed the measured ones by 13% in the median and were mostly too high, most of all in the magnets Fe and FeSn, at 1.7 and 2.6 times the measured."}, "notes": ["BoltzTraP2 interpolated the bands from 205 irreducible k-points. The sums over the Fermi surface are at 300 K, without spin–orbit coupling, averaged over magnetic domains. The plasma frequency is Drude's, unscreened. All electrons are taken to have one mean free path λ, which isn't calculated. Correlations that make electrons heavier are left out.", "These are the figures of the magnetic order that is given, and can change much with that order.", "The remaining notes are on the crystal's structure and ground state.", "r²SCAN puts the magnetic metals Cr, Fe and Co too low in energy beside many of their compounds, so one that has been made can seem unstable, most of all where that element is among its competing phases.", "r²SCAN can give a metal moments that are too large, or that the real one lacks, and can choose the wrong order."], "structure": {"cell": {"a": 5.714}, "sites": [["Co", "4a", 0, 0, 0], ["Ni", "4b", 0.5, 0.5, 0.5], ["Zn", "4c", 0.25, 0.25, 0.25], ["Al", "4d", 0.75, 0.75, 0.75]], "relaxed_in": "r²SCAN", "starting_structure": "a calculated one from the Open Quantum Materials Database"}, "values": {"plasma_frequency_eV": 4.83, "rms_fermi_velocity_1e5_m_per_s": 6.28, "resistivity_times_mean_free_path_1e-16_ohm_m2": 13.5}, "ground_state": {"method": "r²SCAN", "program": "dft", "energy_above_hull_meV_per_atom": 29, "magnetic_order": "antiferromagnetic"}, "notes_on_the_results": {"notes": ["On their own k-mesh, these sums have 0.26 states per eV and atom at the Fermi level."]}, "run_times": {"this_property": ["r²SCAN single point with band energies, 3 runs (8 atoms, 864 k-points, spin-polarised): from 9 s (bands at 90 k-points) to 62 s (bands at 320 k-points) on 16 vCPUs, summing to 81 s.", "BoltzTraP2, band interpolation and Boltzmann transport, 2 runs (8 atoms, 10 bands): 16 s (90 irreducible k-points) and 16 s (205 irreducible k-points) on 4 vCPUs (AMD EPYC).", "Together these used 24 vCPU-minutes."]}}